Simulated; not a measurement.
{"formula": "Sr3CaSn16", "space_group": "Imm2", "property": "electric field gradients and quadrupole couplings", "method": {"name": "r²SCAN", "program": "dft", "known_error": "In our tests on 74 crystals, 83 quadrupole couplings of various elements lay typically 10% from the measured ones, and within 25% four times in five, though small ones can be far off."}, "notes": ["The gradients are for atoms at rest. Vzz is the tensor's principal value of largest size. A coupling is the size of eQVzz/h, for the isotope's tabulated quadrupole moment Q (Stone, IAEA, INDC(NDS)-0833, 2021). A site's number counts its element's sites in the structure's order.", "Spin–orbit coupling is left out, which can move the gradients at and beside Sn. In our tests it moved some heavy elements' by next to nothing, and Bi's in Bi₂Se₃ by over half.", "The remaining notes are on the crystal's structure and ground state.", "r²SCAN puts grey tin, the reference for Sn, about 0.1 eV per atom too far below white tin, the metal (against the real difference in Mehl et al., arXiv:2010.07168). So a metal's formation energy can be about 0.1 eV too high for each Sn atom, as our fit to measured intermetallics also finds, with a wide scatter. That changes its energy above the hull only where elemental Sn is a competing phase."], "caution": "Some of these results are doubtful; see the notes after them.", "values": {"sites": {"Sr1": {"Vzz_1e21_V_per_m2": 0.4, "asymmetry": 0.55, "isotope": "87Sr", "quadrupole_coupling_size_MHz": 2.97, "highest_NQR_line_MHz": 0.484}, "Sr2": {"Vzz_1e21_V_per_m2": -1.02, "asymmetry": 0.77, "isotope": "87Sr", "quadrupole_coupling_size_MHz": 7.54, "highest_NQR_line_MHz": 1.19}, "Ca": {"Vzz_1e21_V_per_m2": 0.34, "asymmetry": 0.5, "Vzz_axis": "along c (towards a neighbouring Sn)", "isotope": "43Ca", "quadrupole_coupling_size_MHz": 0.339, "highest_NQR_line_MHz": 0.071}, "Sn1": {"Vzz_1e21_V_per_m2": -8.85, "asymmetry": 0.67}, "Sn2": {"Vzz_1e21_V_per_m2": -9.81, "asymmetry": 0.54}, "Sn3": {"Vzz_1e21_V_per_m2": -11.8, "asymmetry": 0.59}, "Sn4": {"Vzz_1e21_V_per_m2": 11.9, "asymmetry": 0.18}, "Sn5": {"Vzz_1e21_V_per_m2": 7.95, "asymmetry": 0.98}, "Sn6": {"Vzz_1e21_V_per_m2": 7.31, "asymmetry": 0.78}, "Sn7": {"Vzz_1e21_V_per_m2": -9.56, "asymmetry": 0.76}, "Sn8": {"Vzz_1e21_V_per_m2": 13.9, "asymmetry": 0.05}, "Sn9": {"Vzz_1e21_V_per_m2": -11.9, "asymmetry": 0.61}}}, "structure": {"cell": {"a": 4.618, "b": 14.166, "c": 17.497}, "sites": [["Sr", "2a", 0, 0, 0], ["Sr", "4d", 0, 0.25, 0.2239], ["Ca", "2b", 0, 0.5, 0.9997], ["Sn", "2a", 0, 0, 0.2028], ["Sn", "2b", 0, 0.5, 0.2014], ["Sn", "4d", 0, 0.1025, 0.8103], ["Sn", "4d", 0, 0.1184, 0.6095], ["Sn", "4d", 0, 0.1429, 0.4193], ["Sn", "4d", 0, 0.2533, 0.0242], ["Sn", "4d", 0, 0.3484, 0.4187], ["Sn", "4d", 0, 0.378, 0.6126], ["Sn", "4d", 0, 0.398, 0.811]], "relaxed_in": "r²SCAN", "starting_structure": "a calculated one from the Materials Project"}, "ground_state": {"method": "r²SCAN", "program": "dft", "energy_above_hull_meV_per_atom": 69, "magnetic_order": "none"}, "notes_on_the_results": {"notes": ["At Ca, a coarser mesh of k-points changes the gradient by 5%.", "At Sr1, Sr2, Sn1, Sn2, Sn3, Sn4, Sn5, Sn6, Sn7, Sn8 and Sn9, a coarser mesh of k-points may change the gradient by up to a quarter, or by 0.04 × 10²¹ V/m² where it is small.", "Where the asymmetry is near 1, Vzz's sign and axis say little."]}, "run_times": {"this_property": ["r²SCAN single point with electric field gradients, 2 runs (20 atoms): 65 s (192 k-points) and 83 s (375 k-points) on 16 vCPUs (Intel Xeon)."]}}